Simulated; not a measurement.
{"formula": "SrCu2GeS4", "space_group": "P3_221", "property": "point defect", "of": {"defect": "S vacancy", "site": ["S", "6c", 0.0371, 0.5277, 0.948]}, "method": {"name": "DD-RSH-CAM supercell at one k-point, with the atoms held where r²SCAN left them after a search in PBEsol, and corrected for its size", "program": "VASP 6.6.1, with our DFT code for the band gap and the permittivities, and pydefect 0.10.1 for the correction", "known_error": "Seven anion vacancies' levels were 0.2 eV from measured ones on average."}, "notes": ["The remaining notes are on the crystal's structure and ground state.", "r²SCAN puts Cu's and Ag's filled d levels too high, so such a compound's gap is typically 0.6 to 1.1 eV too narrow, and can close."], "caution": "Some of these results are doubtful; see the notes after them.", "values": {"stable_charges": null, "transition_levels": null}, "structure": {"cell": {"a": 6.138, "c": 15.208}, "sites": [["Sr", "3a", 0.4454, 0, "2/3"], ["Cu", "6c", 0.0752, 0.4237, 0.5782], ["Ge", "3b", 0.2854, 0, "1/6"], ["S", "6c", 0.0371, 0.5277, 0.948], ["S", "6c", 0.1022, 0.7674, 0.5022]], "relaxed_in": "r²SCAN", "starting_structure": "a measured one from the Crystallography Open Database"}, "ground_state": {"method": "r²SCAN", "program": "our DFT code", "energy_above_hull_meV_per_atom": 0, "magnetic_order": "none"}, "notes_on_the_results": {"notes": ["Charges from +2 to 0 were calculated, in a supercell of 72 atoms whose images lie 10.6 Å apart. There, at one mean-value k-point, away from Γ, VASP relaxed nine defect structures with PBEsol, and then, with r²SCAN, the best at each charge that the defect held. A relaxation stops, often at its first step in the second functional, once it is predicted to gain under 4 meV more in the first or 8 meV in the second, and that gain is counted. One that runs out of steps may have up to 50 meV left. The size correction (after Kumagai and Oba) uses a static permittivity of 10.7 to 11.0 by axis. Of three sites it is on the one that is lowest at a charge of +2, by 0.10 and 0.12 eV in PBEsol. Its other charges were started only there, and on another site its levels may differ. Of the four sites that S has, only three were calculated.", "VASP then ran DD-RSH-CAM on three of the defect's structures and on the perfect cell, with the atoms held. Those are the states that were stable in r²SCAN or might become so, and the hybrid hasn't tested any other charge. The valence-band top is the perfect cell's highest level, moved by r²SCAN's step from its k-point to the true top, and the gap of 3.0 eV is DD-RSH-CAM's by our DFT code. DD-RSH-CAM's share of exact exchange falls from 100% at short range to 14% at long range, which is the inverse of the crystal's electronic permittivity, and is half way between at 0.4 Å. In our tests DD-RSH-CAM gives Cu₂O its measured gap, but makes those of CuCl, CuBr and CuI 0.5 to 0.8 eV too wide.", "Its levels in DD-RSH-CAM aren't settled, since at a charge of +1 a carrier has a wide orbital, which in so small a cell gains up to 0.2 eV too much by exchange with itself.", "Counting from the valence-band top, the study from r²SCAN's energies, in HSE06's gap of 2.4 eV, has no level in the gap.", "These further numbers aren't settled. By DD-RSH-CAM's own states, at +2, +1 and 0, (+1/0) lies 0.36 eV above the valence-band top. The energy of so spread a hole depends on the cell. At its one k-point, the perfect crystal's highest filled level lies 0.16 eV below the valence-band top, and the hole gains up to 0.23 eV by exchange with itself.", "The remaining notes are on the crystal's structure and ground state.", "The crystal's relaxation began in space group P3_2 with 24 atoms in the primitive cell, and ended within 0.03 Å of the higher symmetry of space group P3_221.", "An estimate puts this formula's other structure higher. It rests on a stored DFT result in ABINIT's r²SCAN, shifted by a fit to the scale of our DFT code's r²SCAN. Only the shift depends on a structure that a learned potential relaxed."]}, "run_times": {"this_property": ["Our DFT code, r²SCAN DFPT permittivity and Born charges with their ground state (24 atoms, 36 k-points, further k-points of its own for the field's response): 90 s on 16 vCPUs (AMD EPYC).", "Our DFT code, RPA@r²SCAN dielectric matrix at one q-point with its ground state (24 atoms, 4 k-points, 2,070 empty bands, 150 eV screening cutoff): 1.7 min on 16 vCPUs (AMD EPYC).", "Our DFT code, DD-RSH-CAM single point (24 atoms, 32 k-points): 3.6 min on 16 vCPUs (Intel Xeon).", "Our DFT code, DD-RSH-CAM's screened stand-in single point with band energies (24 atoms, 32 k-points, bands at 4 k-points): 7.0 min on 16 vCPUs (AMD EPYC).", "Our DFT code, r²SCAN single point, 2 runs (24 atoms): 23 s (72 k-points) and 28 s (32 k-points) on 4 vCPUs.", "Our DFT code, HSE06 single point with band energies (24 atoms, 32 k-points, bands at 4 k-points): 4.4 min on 16 vCPUs (AMD EPYC).", "Our DFT code, r²SCAN single point with band energies (24 atoms, 50 k-points, bands at 4 k-points): 16 s on 16 vCPUs (AMD EPYC).", "Our DFT code, r²SCAN DFPT Γ-point phonons, permittivity and Born charges with their ground state (24 atoms, 36 k-points, further k-points of its own for the field's response): 4.0 min on 16 vCPUs (Intel Xeon).", "pydefect, finite-size charge corrections, 10 runs: 2 to 5 s each on 4 vCPUs, summing to 26 s.", "Its runs, timed or not, include those on the perfect crystal, and the semilocal search for the defect's structures."]}}